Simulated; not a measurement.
{"formula": "K4Re2OCl10", "space_group": "I4/mmm", "property": "orbital make-up of the electronic states", "method": {"name": "r²SCAN+rVV10, with Löwdin's projections of the states", "program": "our DFT code", "known_error": "In our tests on 61 crystals, our DFT code and VASP agreed within 0.05 eV on a centre and 1 point on a share nine times in ten, but another choice of orbitals often changes a share by 10 to 60% of itself, and typically moves a centre by 0.1 eV, or by 0.3 for an early metal's d and 0.7 for a metal's p."}, "notes": ["Our DFT code projects the states on free atoms' orbitals, made orthogonal by Löwdin's method, and our own script averages over energy, so counts and shares are approximate.", "A shell's centre is the mean energy of the middle 80% of its filled states, over all its element's atoms, and its marks are the means around their 10% and 90% points. Its count includes its share of the bonds, so a formally empty shell has one too.", "What a shell has below the lowest energy that is counted, as in the 2s bands of N, O and F, is left out, so its count can be short.", "Energies are from the valence-band top, and states are counted down to −12 eV, or −17 for K 3p. A shell may have gaps between its marks, so its centre is a mean and needn't be a level. Weight in a distant band can pull a mark far out, and the centre too.", "The shares of the highest filled and the lowest empty state are means over any states that are degenerate with them. Those within 0.3 eV can differ, since a flatter band nearby can outweigh that state.", "The rest of the states lies in shells that aren't named, such as most elements' outer s, or in no orbital, as between the atoms. Most metals' empty p shells aren't projected on, so their neighbours' counts and shares take in part of that weight.", "These states are calculated without spin–orbit coupling, which would split Re 5d.", "The remaining notes are on the crystal's structure and ground state.", "Without a U, the gap in r²SCAN+rVV10 of a compound with moments on an open d shell can be several times too narrow.", "With spin–orbit coupling a gap in r²SCAN+rVV10 is usually too narrow, so it needn't be nearer the real one than the gap without.", "The magnetic orders were compared without spin–orbit coupling, which is strong on Re, and can change which is lowest.", "r²SCAN+rVV10 can choose the wrong magnetic order, or give one to a crystal that really has none."], "caution": "The crystal's structure or ground state is in some doubt; see the notes after the results.", "values": {"filled_shells": {"K 3p": {"electrons_per_atom": 6.0, "centre_eV": -13.04, "lower_mark_eV": -13.2, "upper_mark_eV": -12.9}, "Re 5d": {"electrons_per_atom": 4.9, "centre_eV": -3.2, "lower_mark_eV": -5.9, "upper_mark_eV": -0.1}, "O 2p": {"electrons_per_atom": 4.8, "centre_eV": -5.11, "lower_mark_eV": -7.3, "upper_mark_eV": -1.9}, "Cl 3p": {"electrons_per_atom": 5.5, "centre_eV": -3.24, "lower_mark_eV": -5.0, "upper_mark_eV": -1.9}}, "shares_within_0.3_eV_of_the_valence_band_top_percent": {"Re 5d": 64, "Cl 3p": 26, "O 2p": 7, "the rest": 2}, "shares_within_0.3_eV_of_the_conduction_band_bottom_percent": {"Re 5d": 78, "Cl 3p": 18, "the rest": 4}, "shares_of_the_highest_filled_state_percent": {"Re 5d": 62, "Cl 3p": 30, "O 2p": 7, "the rest": 1}, "shares_of_the_lowest_empty_state_percent": {"Re 5d": 78, "Cl 3p": 17, "the rest": 5}}, "structure": {"cell": {"a": 6.945, "c": 17.648}, "sites": [["K", "4c", 0, 0.5, 0], ["K", "4d", 0, 0.5, 0.25], ["Re", "4e", 0, 0, 0.1063], ["O", "2a", 0, 0, 0], ["Cl", "4e", 0, 0, 0.2422], ["Cl", "16m", 0.2424, 0.2424, 0.112]], "relaxed_in": "r²SCAN+rVV10", "starting_structure": "a calculated one from the Materials Project"}, "ground_state": {"method": "r²SCAN+rVV10", "program": "our DFT code", "energy_above_hull_meV_per_atom": 16, "magnetic_order": "antiferromagnetic"}, "notes_on_the_results": {"notes": ["The highest energy at which K 3p holds most of the states is −12.87 eV, and the next band begins 5.50 eV above that.", "The remaining notes are on the crystal's structure and ground state.", "The ground state's band edges weren't searched for again with spin–orbit coupling, so its gap with that may be too wide."]}, "run_times": {"this_property": ["Our DFT code, r²SCAN+rVV10 single point with density of states (34 atoms, 3×3×3 k-mesh, 294-point k-mesh for the density of states, spin-polarised): 3.3 min on 16 vCPUs (AMD EPYC)."]}}